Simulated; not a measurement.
{"property": "binding energies and charge levels of a defect pair", "host": "monoclinic ZrO₂", "formula": "ZrO2", "space_group": "P2_1/c", "defect": "Sc on a site of Zr next to Sc on a site of Zr", "symbol": "Sc_Zr–Sc_Zr", "method": "The defects' values and the gaps are calculated by DFT, and not measured. The main ones are the hybrid HSE06's, with PBE0's and r²SCAN's beside them where those were obtained. The program is the DFT code, a plane-wave PAW code, at 420 eV, with one mean-value k-point in each supercell. In every functional the cell is held at r²SCAN's lattice, and the host's sites and the distances between them are r²SCAN's. At each charge r²SCAN relaxed many starts in the small cell (sites, bonds made or broken, spins and random moves), and the best of those in the main cell. HSE06 then relaxed the best few at the charges that might be stable, with further starts where a carrier might settle on one atom. PBE0, whose gap is wider, relaxed HSE06's lowest states again. Charged cells have Kumagai and Oba's correction (Phys. Rev. B 89, 195205), by our own code, with the static permittivity. Band edges are the perfect crystal's in the same functional, a hybrid's from a coarse mesh plus r²SCAN's change to a fine one, and they aren't shifted to the measured gap. As a check of the size, r²SCAN's lowest structures were relaxed again in the large cell. There is no spin–orbit coupling, dispersion term or vibrational energy. Each run's spin is collinear and fixed. Open shells with no net spin were tried only on dangling bonds in a covalent crystal, or where some moments had turned over by themselves. Holes on separate anions were mostly tried only with parallel spins, so their net spin is undecided.", "known_error": "Against 60 measured levels of pairs, most of them in Si and none a deep one in an oxide, this method's HSE06 missed by 0.09 eV on average and by at most 0.42, so close levels or spins may be in the wrong order, and 14 of the 60 came out metastable or at or beyond a band's edge. Against 18 measured binding energies HSE06 missed by 0.21 eV on average and by at most 0.74, nearly always binding too strongly. Other functionals' values weren't checked against measurements. Levels in wide-gap oxides and nitrides are probably less sure, since they move with the share of exact exchange. The large cell moved about 95% of r²SCAN's levels and bindings by 0.09 eV or less, though it tends to move a layered host's further. Searching 61 defects again, with three times the random moves, found a lower state in HSE06 for 5 of them, by 0.2 to 0.5 eV, and at 7 of 183 stable charges.", "definitions": "The two parts are nearest neighbours of their kinds of site, and an interstitial lies beside its partner or on an atom beside it. A binding energy is the separate parts' energy less the pair's, so it's positive where they attract. At a fixed charge the parts share it in the cheapest way that their counted states allow, which may leave a hole (h⁺) or an electron (e⁻) to the crystal. At a given Fermi level each has its own stable charge, and electrons come and go at that level. A neutral defect is the lowest of its neutral state and its charged ones with their carriers given to the crystal, at the band's edge or self-trapped. Each charge has the lowest sites, shape and spin that were found for it, so a level may join states on unlike sites. Levels are thermodynamic. Stable charges, structures and unlabelled values are HSE06's. A level at or just beyond an edge is of a localised state, and may lie inside the real gap, above all where HSE06's is too narrow. Another functional's values are for the same charges, from its own valence band, and may lie outside its own gap. They're left out where no such state was obtained in it, or its lowest isn't counted. A state isn't counted if a carrier has over 30% of its weight spread on the far half of the atoms, so shallow, hydrogen-like levels are missing, and such a donor or acceptor shows as charged across the gap. Nor is one in which the host breaks down at an extreme charge, by joining its anions with more holes than the parts bring or by further atoms leaving their sites, though most that have a milder charge's shape do count, as do most pairs with v_O at +2. Such states weren't searched in full. A state's energy is its cell's less the perfect cell's, with its electrons exchanged at the valence band's top and no reservoir for its atoms. Its nearest atoms are in Å from its middle. An atom's moment is the spin in its share of the cell, which can be a neighbour's dangling bond's. A small v is a vacancy.", "notes_with_values_in_HSE06_unless_they_name_another_method": ["Some of these results are doubtful; see the notes after them."], "band_gap_eV": {"HSE06": 5.21, "PBE0": 5.97, "r2SCAN": 4.16}, "binding_energies": {"at_fixed_charge": [{"reaction": "Sc_Zr(0) + Sc_Zr(0) → Sc_Zr–Sc_Zr(0)", "doubt": "Undecided, since in HSE06 it would move by -0.8 eV with the rearranged states that aren't counted.", "binding_eV": {"HSE06": 1.22, "PBE0": 1.22, "r2SCAN": 0.66, "r2SCAN_in_the_large_cell": 0.7}}, {"reaction": "Sc_Zr(-1) + Sc_Zr(-1) → Sc_Zr–Sc_Zr(-2)", "binding_eV": {"HSE06": -0.15, "PBE0": -0.15, "r2SCAN": -0.15, "r2SCAN_in_the_large_cell": -0.16}}], "by_fermi_level_in_HSE06": [{"fermi_level": "the host's own trapped hole's", "reaction": "Sc_Zr(+1) + Sc_Zr(+1) + 2 e⁻ → Sc_Zr–Sc_Zr(0)", "doubt": "Undecided, since in HSE06 it would move by -1.8 eV with the rearranged states that aren't counted.", "binding_eV": {"HSE06": 0.89}}, {"fermi_level": "mid-gap", "reaction": "Sc_Zr(-1) + Sc_Zr(-1) → Sc_Zr–Sc_Zr(-2)", "binding_eV": {"HSE06": -0.15}}, {"fermi_level": "the conduction band's bottom", "reaction": "Sc_Zr(-1) + Sc_Zr(-1) → Sc_Zr–Sc_Zr(-2)", "binding_eV": {"HSE06": -0.15}}], "between_neutral_defects_in_HSE06": {"binding_eV": {"HSE06": 1.22}, "with_their_carriers_in_the_crystal": []}, "further_apart_in_r2SCAN": {"charge": -2, "about": "Some pairings beyond nearest neighbours, on the nearest pair's kinds of site, each relaxed once at its spin, with no search. A negative energy means that it's bound more strongly.", "pairings": [{"sites_apart_Å": 4.56, "energy_above_the_nearest_pair_eV": {"r2SCAN": -0.03}}]}}, "stable_charges_in_HSE06": [0, -2], "charge_transition_levels": [{"transition": "(0/-2)", "above_valence_band_eV": {"HSE06": 1.27, "PBE0": 1.65, "r2SCAN": 0.49, "r2SCAN_in_the_large_cell": 0.5}, "below_conduction_band_in_HSE06_eV": 3.94}], "levels_of_metastable_charges_between": [{"transition": "(0/-1)", "above_valence_band_eV": {"HSE06": 1.6, "r2SCAN": 0.66}, "below_conduction_band_in_HSE06_eV": 3.61}, {"transition": "(-1/-2)", "above_valence_band_eV": {"HSE06": 0.94, "r2SCAN": 0.31}, "below_conduction_band_in_HSE06_eV": 4.27}], "parts_alone": {"Sc_Zr": {"stable_charges_in_HSE06": [1, 0, -1], "charge_transition_levels": [{"transition": "(+1/0)", "above_valence_band_eV": {"HSE06": 0.34, "PBE0": 0.73}, "below_conduction_band_in_HSE06_eV": 4.87}, {"transition": "(0/-1)", "above_valence_band_eV": {"HSE06": 0.58, "PBE0": 0.97, "r2SCAN": 0.08, "r2SCAN_in_the_large_cell": 0.07}, "below_conduction_band_in_HSE06_eV": 4.62}]}}, "states": [{"method": "HSE06", "charge": 0, "stable_for_fermi_levels_eV": [0.0, 1.27], "net_spin_μB": 0, "structure": "One Sc lies on a 7-fold site of Zr, with 7 O at 2.07 to 2.34 Å. One Sc lies on a 7-fold site of Zr, with 7 O at 2.08 to 2.24 Å. Those two atoms are 4.18 Å apart. Of the host's other atoms, these have drawn together: O–O from 2.80 to 1.45 Å. Of the host's other atoms, these have drawn apart: O–Zr from 2.16 to 3.15 Å.", "energy_eV": {"HSE06": 4104.933}, "of_which_Kumagai_Oba_correction_eV": 0, "nearest_atoms": ["Sc 1.54 -1.41 -0.17", "Sc -1.54 1.41 0.17", "O 0.31 -2.95 0.47", "O -2.16 2.77 -1.27", "O -0.35 -0.29 0.41", "O 0.29 2.38 0.49", "O -2.56 2.81 1.40", "O 0.64 -1.94 -2.04", "O 3.04 -2.49 -1.25", "O 2.23 0.14 1.16", "O 2.63 -2.44 1.41", "O -3.00 0.12 1.20", "O -2.41 0.17 -1.48", "O -0.44 0.26 1.74", "O 2.59 0.21 -1.48"], "next_state_found": {"method": "HSE06", "higher_by_eV": {"HSE06": 0.2}, "net_spin_μB": 0, "structure": "One Sc lies on a 7-fold site of Zr, with 7 O at 2.07 to 2.29 Å. One Sc lies on a 7-fold site of Zr, with 7 O at 2.07 to 2.34 Å. Those two atoms are 4.11 Å apart. Of the host's other atoms, these have drawn together: O–O from 2.80 to 1.45 Å. Of the host's other atoms, these have drawn apart: Zr–O from 2.16 to 3.13 Å."}}, {"method": "HSE06", "charge": -1, "stable_for_fermi_levels_eV": null, "net_spin_μB": 1, "structure": "One Sc lies on a 7-fold site of Zr, with 7 O at 2.06 to 2.27 Å. One Sc lies on a 7-fold site of Zr, with 7 O at 2.06 to 2.35 Å. Those two atoms are 4.17 Å apart. Its largest moments, in μB, are 0.88 on O.", "energy_eV": {"HSE06": 4106.535}, "of_which_Kumagai_Oba_correction_eV": 0.19}, {"method": "HSE06", "charge": -2, "stable_for_fermi_levels_eV": [1.27, 5.21], "net_spin_μB": 0, "structure": "One Sc lies on a 7-fold site of Zr, with 7 O at 2.07 to 2.34 Å. One Sc lies on a 7-fold site of Zr, with 7 O at 2.07 to 2.34 Å. Those two atoms are 4.01 Å apart.", "energy_eV": {"HSE06": 4107.477}, "of_which_Kumagai_Oba_correction_eV": 0.535, "nearest_atoms": ["Sc 0.21 -1.51 -1.31", "Sc -0.21 1.51 1.31", "O -1.95 0.41 1.03", "O -1.51 -0.40 -1.62", "O -0.97 -3.03 -0.54", "O -1.40 3.05 2.09", "O -0.98 2.22 -0.57", "O -0.55 -2.21 -3.21", "O 0.94 -0.05 0.12", "O 0.48 0.03 2.77", "O 1.81 -2.65 -2.29", "O 1.39 2.67 0.33", "O 1.36 0.07 -2.53", "O 1.39 -2.61 0.39", "O 0.96 2.60 3.01"], "next_state_found": {"method": "HSE06", "higher_by_eV": {"HSE06": 0.04}, "net_spin_μB": 0, "structure": "One Sc lies on a 7-fold site of Zr, with 7 O at 2.03 to 2.34 Å. One Sc lies on a 7-fold site of Zr, with 7 O at 2.03 to 2.38 Å. Those two atoms are 3.86 Å apart."}}], "search": {"charges_tried": [-4, -3, -2, -1, 0, 1, 2], "r2SCAN_relaxations_in_the_small_cell": 438, "r2SCAN_relaxations_in_the_main_cell": 34, "HSE06_relaxations": 31}, "host_crystal": {"lattice": "relaxed in r²SCAN", "primitive_cell_Å": ["5.1540 0.0000 -0.0098", "0.0000 5.2256 0.0000", "-0.8618 0.0000 5.2606"], "atoms_Å": ["Zr 0.9036 0.2201 1.5249", "Zr 3.3885 5.0055 3.7259", "Zr 3.8195 2.8328 1.0956", "Zr 0.4727 2.3927 4.1552", "O -0.1904 3.8812 2.7459", "O 4.4826 1.3444 2.5049", "O 4.0516 1.2684 5.1352", "O 0.2405 3.9572 0.1156", "O 1.6574 0.8734 3.4432", "O 2.6348 4.3522 1.8076", "O 2.2039 3.4861 4.4379", "O 2.0883 1.7394 0.8129"], "static_permittivity_in_r2SCAN_xx_yy_zz": [22.5, 21.0, 16.8], "supercells": {"small": {"atoms": 72, "nearest_image_Å": 9.6}, "main": {"atoms": 144, "nearest_image_Å": 12.5, "matrix": [[-1, -2, -1], [1, -2, 1], [-2, 1, 1]], "k_point": [0.23, -0.23, 0.208]}, "large": {"atoms": 288, "nearest_image_Å": 16}}}, "notes_on_the_results": {"notes_with_values_in_HSE06_unless_they_name_another_method": ["Sc_Zr–Sc_Zr(+1) has a state in which atoms of the host have joined or left their sites to take the further holes, which isn't counted. It would lie under the less positive charges for a Fermi level below 0.68 eV.", "Sc_Zr–Sc_Zr(+2) has a state in which atoms of the host have joined or left their sites to take the further holes, which isn't counted. It would lie under the less positive charges for a Fermi level below 0.57 eV.", "Sc_Zr(+1) has a state in which atoms of the host have joined or left their sites to take the further holes, which isn't counted. It would lie under the less positive charges for a Fermi level below 1.00 eV. The state that is given lies 1.08 eV above it.", "Sc_Zr(+2) has a state in which atoms of the host have joined or left their sites to take the further holes, which isn't counted. It would lie under the less positive charges for a Fermi level below 0.79 eV.", "In HSE06 the host traps a hole by itself, 0.17 eV from the band's edge, so a further one that a defect holds no more than 0.05 eV deeper isn't counted."]}, "run_times": ["search of many r²SCAN relaxations, four at a time, in the small cell, 8 runs (72 atoms): 640 to 1,664 s each on 16 vCPUs (AMD EPYC).", "r²SCAN relaxation, in the main cell, 36 runs: 39 to 371 s each on 8 vCPUs (AMD EPYC, Intel Xeon).", "HSE06 band edges, in the primitive cell (12 atoms): 15 s on 32 vCPUs (AMD EPYC).", "r²SCAN band edges, in the primitive cell, 2 runs (12 atoms): 4 to 33 s each on 32 vCPUs (AMD EPYC).", "HSE06 relaxation, in the main cell, 32 runs: 6 to 39 s each on one H100.", "r²SCAN relaxation, in the large cell, 3 runs: 4 to 7 s each on one H100.", "PBE0 relaxation, in the main cell, 3 runs: 5 to 7 s each on one H100.", "PBE0 band edges, in the primitive cell (12 atoms): 13 s on 32 vCPUs (AMD EPYC)."]}